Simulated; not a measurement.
{"material": "amorphous Si₅₈Al₄₂ oxynitride with 28% N", "nominal_atomic_percent": {"Al": 16.34, "N": 17.11, "O": 43.99, "Si": 22.57}, "how_its_cells_were_made": "The learned potential PET-MAD-S 1.6 cooled 6 melts of about 101 atoms (starting temperature 3700 to 4300 K) at 82 to 95 K/ps, with its pressure corrected to DFT's, to 45% of their starting temperature, and then to 300 K in a few ps. VASP, in r²SCAN+rVV10 without spin, then relaxed each glass's atoms and volume at 0 K. Springs kept the hot anions from pairing. So fast a quench leaves more disorder than a real glass has, and the composition may really crystallise or unmix.", "cell": "Number 3 of 6. One cell's values scatter about the glass's.", "atoms_in_the_cell": {"Al": 17, "N": 17, "O": 44, "Si": 22}, "structure": {"method": "A learned potential's quench, last relaxed in r²SCAN+rVV10 by our DFT code.", "cubic_cell_side_angstrom": 10.412, "positions_angstrom": {"Al": [[8.25, 2.35, 5.37], [1.97, 0.15, 3.02], [2.02, 10.04, 0.04], [9.41, 5.51, 4.07], [4.39, 6.51, 1.71], [0.3, 4.1, 1.17], [9.52, 8.94, 6.57], [5.45, 2.86, 9.43], [0.96, 3.44, 6.27], [2.31, 2.63, 9.2], [6.21, 1.23, 7.41], [5.58, 6.0, 8.94], [5.63, 8.66, 6.68], [2.56, 7.75, 2.78], [2.88, 2.7, 1.41], [9.14, 5.35, 7.53], [6.99, 1.52, 2.3]], "N": [[0.38, 2.02, 7.25], [1.29, 8.94, 2.52], [5.76, 7.9, 8.46], [6.04, 5.83, 2.05], [8.49, 6.65, 8.87], [2.59, 6.13, 6.34], [7.61, 8.13, 6.68], [4.59, 4.59, 5.33], [5.88, 9.29, 0.47], [0.73, 6.0, 4.29], [8.74, 5.66, 5.76], [5.22, 10.4, 6.43], [7.88, 0.68, 0.94], [0.23, 5.72, 0.29], [3.31, 6.2, 3.63], [8.37, 1.56, 3.66], [6.19, 1.21, 9.22]], "O": [[9.25, 9.49, 2.63], [5.59, 2.99, 7.56], [1.1, 8.32, 0.04], [4.75, 6.84, 10.38], [0.44, 5.07, 6.94], [8.77, 3.75, 8.03], [6.48, 6.51, 4.6], [2.6, 6.61, 1.28], [6.69, 3.14, 1.7], [9.15, 7.86, 0.82], [9.4, 1.69, 9.44], [4.24, 8.32, 2.28], [2.33, 3.71, 7.76], [9.37, 10.02, 5.26], [0.11, 10.35, 0.58], [1.91, 0.86, 9.08], [6.68, 8.42, 2.94], [2.18, 6.26, 9.01], [3.92, 2.03, 5.48], [3.84, 2.78, 10.19], [1.47, 3.15, 0.19], [3.43, 9.17, 9.78], [4.32, 5.16, 8.17], [6.88, 3.35, 5.39], [6.07, 4.51, 9.98], [8.05, 1.51, 6.97], [6.48, 5.54, 7.05], [8.53, 6.56, 3.05], [8.26, 5.14, 0.71], [0.43, 1.12, 3.54], [0.01, 9.84, 7.78], [2.14, 3.77, 4.78], [9.91, 2.36, 1.54], [3.18, 10.27, 4.24], [9.69, 4.16, 2.88], [0.22, 7.66, 6.43], [2.5, 0.89, 1.47], [2.4, 0.22, 6.63], [3.86, 2.99, 2.94], [9.91, 3.04, 5.01], [4.64, 7.59, 5.75], [7.86, 9.47, 9.08], [1.76, 4.19, 2.29], [5.67, 0.42, 2.7]], "Si": [[3.79, 3.29, 4.52], [9.26, 2.23, 7.96], [6.97, 6.83, 3.08], [7.53, 8.02, 8.44], [1.55, 6.73, 0.0], [10.3, 8.88, 1.46], [0.95, 6.36, 5.94], [1.14, 0.53, 7.6], [2.78, 5.34, 7.84], [6.94, 0.01, 10.12], [1.95, 5.08, 3.64], [9.11, 6.4, 0.09], [5.85, 4.12, 6.37], [7.38, 6.53, 5.93], [9.79, 2.57, 3.3], [4.83, 8.43, 9.87], [3.94, 6.22, 5.27], [5.6, 9.32, 2.16], [3.73, 0.41, 5.67], [9.41, 0.13, 3.79], [9.4, 1.15, 0.52], [6.77, 4.63, 1.11]]}}, "density": {"method": "The volume that VASP's r²SCAN+rVV10 gave after the learned potential's quench.", "known_error": "It was 4% from the measured density (root mean square) in 45 oxide glasses and dense films.", "g_per_cm3": 2.97}, "thermal_conductivity": {"method": "Calculated by the harmonic theory of Allen and Feldman, in r²SCAN+rVV10 without spin, by our plane-wave PAW DFT code. That relaxed the cell's atoms again at its volume, to 0.003 eV/Å, and found its force constants by perturbation theory, at 500 eV and Γ. They were interpolated to 4×4×4 wavevectors, with the long-ranged forces of the Born charges. A mode's diffusivity sums its couplings to the others by the heat flux, and we gave that sum's delta function a Gaussian's standard deviation of 1.6 meV, which is four spacings of the lower half of the modes. The modes have Bose–Einstein statistics, and the structure is frozen at every temperature. Anharmonicity, the long free paths of sound waves, any electrons' heat and a film's interfaces are left out.", "known_error": "It usually reads low, and it failed its check on films. For about 55 bulk oxide glasses at room temperature, it gave a median 0.8 of the measured value, and 0.65 to 1.1 for eight in ten. About a quarter of those were measured as diffusivities, which we multiplied by our own heat capacities. For 19 oxide and nitride films the median was 0.8 too, but that range was 0.5 to 1.6, and it predicted the changes between one laboratory's films no better than assuming none. In–Zn and In–Ga–Zn oxides read 0.45 to 0.75, and no oxide of Hf or Zr could be checked. Other temperatures are nearly unchecked, and the cold values can be much lower still, as Si₃N₄'s was at 100 K.", "cautions": ["Some of these results are doubtful; see the notes after them."], "at_300_k_w_per_m_k": 1.24, "along_x_y_and_z_at_300_k_w_per_m_k": [1.18, 1.26, 1.28], "by_temperature_w_per_m_k": {"100 K": 0.498, "150 K": 0.773, "200 K": 0.978, "250 K": 1.13, "300 K": 1.24, "400 K": 1.39, "500 K": 1.48, "600 K": 1.54}, "notes_on_the_results": {"cautions": ["In this cell, halving or doubling the Gaussian changes the value at 100 K by 11%."]}}, "dielectric_response": {"method": "Perturbation theory in r²SCAN+rVV10 by our DFT code, on a shifted 2×2×2 mesh, with the ions' part from the harmonic modes at Γ. One soft mode can dominate that part in a cell.", "known_error": "These weren't themselves checked against measurements. In 356 oxide cells both constants were a median 2% above those of a method in VASP, whose static constant erred by about 25% against measured oxides. That one was 1.6 to 1.8 times too high for five of nine films with much La or Zr, and only 0.4 to 0.6 of the four highest measured constants, those of Nb₂O₅, SrTa₂O₆, LaLuO₃ and a bismuth borate.", "electronic_dielectric_constant": 3.03, "static_dielectric_constant": 7.5, "mean_born_charges_e": {"Al": 2.84, "N": -2.17, "O": -1.88, "Si": 3.24}}, "run_times": ["r²SCAN+rVV10 relaxation, perturbation theory with a field and Allen–Feldman sums in our DFT code (100 atoms): 351 s on 16 vCPUs (AMD EPYC)."]}